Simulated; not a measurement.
{"material": "amorphous Ti₀.₇Al₀.₃O₁.₃₅N₀.₃₄ on Si", "family": "amorphous insulators on silicon, germanium and other cubic channels", "design": {"channel": "Si", "host": "Ti", "guest": "Al", "share": 0.3, "nitrogen": 0.2}, "what": "band alignment of amorphous Ti₀.₇Al₀.₃O₁.₃₅N₀.₃₄ and Si(001), as the mean of 10 stacks", "method": "A stack is periodic, with two abrupt interfaces on Si(001), and has no native oxide, interlayer or hydrogen. No fixed charge is added. The insulator has just enough extra anions to take the electrons of the faces' cut bonds. The insulator was melted and quenched between the faces by the learned potential PET-MAD, with every mass set to 25 u, under restraints that keep the channel whole, its back bonds free of anions, the anions apart and the film unpolarised. Then r²SCAN relaxed it for up to about eight steps at one k-point, with the channel's inner planes held, and lined up the two sides by the potentials at their atoms. The insulator's edges are medians over 6 cells of the glass alone, which PET-MAD quenched and r²SCAN relaxed. They are from PBE0 with 1/ε∞ of exact exchange, in one snapshot of PET-MAD's zero-point and 300 K vibrations. The channel's edges are HSE06's at r²SCAN's lattice, with the valence edge raised as spin–orbit coupling raises r²SCAN's. The code is our DFT code, but for the channel's lattice and spin–orbit shift and the glass's ε∞, which are VASP's. VASP is version 6.6.1, in our patched build r9 for the channel, and our patched build r10 for the permittivity. Stacks and cells of the glass are tested by their structures, with limits of our own, and those that fail are left out of the means. A stack fails if no chain of bonds leads through its insulator, if it holds a molecule of N₂, or if it partly crystallised. A cell of the glass fails for either of the last two reasons, and also counts as partly crystallised if neighbouring cations' bond-order vectors q₆ overlap by over 0.5 on average. One with a bond between two anions is also run in r²SCAN on 2×2×2 k-points, and fails unless it has a gap of at least 0.5 eV there. Any that fail several tests are counted under only one. The method's own check against measurements was made without these tests. In 1 of the 6 cells of the glass that count, the relaxation stopped with a force of over 0.1 eV/Å left. The largest is 0.32 eV/Å. In 2 of the 6 cells of the glass that count, the conduction edge passes over a different number of empty levels in the snapshot than at rest, so its shift with the vibrations is partly a change of level. PET-MAD gives forces in two ways, as the gradient of its energy and by a quicker direct prediction, which needn't agree with it. The glass alone was quenched with the gradient. The stacks, and the glasses in the method's own check against measurements, were quenched with the direct forces. On average, the middles of the stacks' films are 90% as dense as the glass. The optical permittivity is from r²SCAN in VASP.", "check_against_measurements": {"summary": "This method failed its check, against internal photoemission from one group on 12 channels and photoemission from seven groups on silicon. Between channels, a change in the insulator's conduction edge over the channel's valence edge was 0.68 eV off (root mean square), where 0.5 was allowed and predicting no change gives 0.70. A change of insulator was 0.69 eV off for electrons, against 0.64, and 0.87 for holes, against 0.92. Without silica, both were about twice as far off as predicting no change. Against internal photoemission, the conduction edges of insulators other than silica lay 0.5 eV too low on silicon, on average, and 0.5 eV too high on germanium. Barriers for holes were 0.7 eV too high on average, and Al₂O₃'s and HfO₂'s on silicon 0.9 to 2.3 eV too high. Nine of the alloy channels weren't compared, SiGe among them. The channel's gap, which the barrier for electrons subtracts, is unchecked, as are the density, the permittivity and the bonds.", "properties": {}}, "caveats": ["The potential feels no long-range field, and it sets where the ions near the interface end up, and so the interface's dipole. Melting eight pairs again in r²SCAN moved their mean barriers by up to 0.7 eV, and the standard errors leave that out.", "A stack has a gap if r²SCAN gives it over 0.3 eV at its one k-point. The others are averaged in, and the mean is unsound if they are the majority.", "By our own rule, a cell is partly crystallised if its cations' strongest Bragg peak is over half a perfect crystal's. Glassy ones have 0.15 to 0.4 of it, and some lie between.", "The hybrid's gaps of these glasses can miss those of real films by about 2 eV either way. Silica's is 9.9 eV against a measured 8.9 (Afanas'ev and Stesmans, 2000)."], "against_photoemission": "This very pair wasn't compared. In the check's TiO₂ on Si, the barrier for holes is 1.13 eV above one group's measured value. Nitrogen moves the valence edge, and this design may miss by another amount.", "percent_of_stacks_with_a_gap": 0.0, "channel_gap_ev": 1.117, "values": {"electron_barrier_ev": null, "hole_barrier_ev": null, "insulator_gap_ev": 3.717, "density_g_cm3": 3.462, "optical_permittivity": 5.023}, "standard_errors_of_sampling": {"electron_barrier_ev": 0.114, "hole_barrier_ev": 0.091, "insulator_gap_ev": 0.144, "density_g_cm3": 0.064, "optical_permittivity": 0.171}, "standard_deviation_between_stacks_ev": 0.166, "with_the_glass_edges_from": {"r2scan": {"electron_barrier_ev": null, "hole_barrier_ev": null}, "hse06": {"electron_barrier_ev": null, "hole_barrier_ev": null}, "dielectric_dependent_pbe0_at_rest": {"electron_barrier_ev": null, "hole_barrier_ev": null}}, "tests_of_the_structures": {"stacks": {"calculated": 10, "passed": 10}, "cells_of_the_glass": {"calculated": 6, "passed": 6}}, "definitions": "The barrier for holes is the channel's valence edge less the insulator's, and that for electrons is the insulator's conduction edge less the channel's. By our own rule, the glass's valence edge passes over one filled level for every 20 anions, which in oxides usually puts it 0.2 to 0.7 eV under the highest, and with nitrogen can put it further. Its conduction edge passes over up to as many empty levels that are spread over fewer than ten atoms.", "notes_on_the_results": {"why_null": "Most of this design's stacks have no gap, so charge can cross their interfaces and pin the line-up. The mean barriers are left null, as are those of each stack with no gap."}, "run_times": ["r²SCAN and HSE06 on the channel's crystal in our DFT code (8 atoms): 26 s on 16 vCPUs (Intel Xeon).", "melt and quench of the insulator on the channel with PET-MAD, 10 runs (226 atoms): 1,155 to 1,613 s each on 16 vCPUs (AMD EPYC).", "r²SCAN relaxation of the stack in our DFT code, 10 runs (226 atoms): 199 to 655 s each on 16 vCPUs (AMD EPYC, Intel Xeon).", "melt, quench and vibrations of the glass with PET-MAD, on its energy's gradient, 6 runs (110 atoms): 2,274 to 2,552 s each on 4 vCPUs (Intel Xeon).", "r²SCAN relaxation of the glass in our DFT code, 6 runs (110 atoms): 135 to 462 s each on 16 vCPUs (AMD EPYC, Intel Xeon).", "levels of the glass in our DFT code, once with HSE06 and twice with dielectric-dependent PBE0, 6 runs (110 atoms): 293 to 779 s each on 16 vCPUs (AMD EPYC, Intel Xeon)."]}